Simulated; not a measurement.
{"formula": "Bi2CdS4", "space_group": "C2/m", "property": "relaxed structure and ground state", "method": {"name": "r²SCAN+D4", "program": "dft", "in_general": "The crystal is relaxed with density functional theory in a plane-wave PAW code, using r²SCAN+D4, with spin. That is r²SCAN, a meta-GGA functional, with the D4 correction for dispersion forces. DFT starts from a learned potential's guess (PET-MAD or PET-OMat) where that lies near the starting structure, and from the starting structure too where the guess goes far. A few collinear magnetic orders are tried wherever a moment survives, and the relaxation keeps the starting symmetry unless such an order lowers it. All this is at 0 K, for perfectly ordered crystals, without zero-point energy, spin–orbit coupling or a Hubbard U. D4 adds an attraction between pairs of atoms, whose strength goes by their elements, their numbers of neighbours and their estimated charges, and a term for triples. For many elements the pairs' strength can change abruptly with the number of neighbours, which put steps of up to 40 meV per atom in the energies of their measured crystals as we scaled the cells. Such steps turned up with Be, Na, Mg, K, Ca, Cr, Mn, Fe, Co, Ni, Rb, Sr, Tc, Ru, Pd, In, Sn, Cs, Ba, Eu, Re, Os, Tl and Pb, though seldom with some of them. Smaller ones, of up to about 7 meV per atom, also turned up with some of the other elements, most often Mo and W.", "caveats": ["Spin–orbit coupling, which is left out, may narrow or close this gap. In our tests on 266 insulators with bismuth, pooled over methods from PBE and r²SCAN to hybrids and G₀W₀, it took 0.45 eV off the gap in the median, and up to 1.7."]}, "structure": {"cell": {"a": 13.056, "b": 3.978, "c": 14.739, "beta": 116.18}, "sites": [["Bi", "4i", 0.2164, 0, 0.3685], ["Bi", "4i", 0.3487, 0, 0.1404], ["Cd", "2a", 0, 0, 0], ["Cd", "2c", 0, 0, 0.5], ["S", "4i", 0.0048, 0, 0.1757], ["S", "4i", 0.1757, 0, 0.682], ["S", "4i", 0.335, 0, 0.9574], ["S", "4i", 0.392, 0, 0.5551]], "relaxed_in": "r²SCAN+D4", "starting_structure": "a calculated one from the Open Quantum Materials Database", "before_relaxation": {"space_group": "C2/m", "cell": {"a": 13.383, "b": 4.022, "c": 14.665, "beta": 116.51}, "sites": [["Bi", "4i", 0.2178, 0, 0.3686], ["Bi", "4i", 0.3482, 0, 0.1395], ["Cd", "2a", 0, 0, 0], ["Cd", "2c", 0, 0, 0.5], ["S", "4i", 0.0026, 0, 0.1753], ["S", "4i", 0.1722, 0, 0.6798], ["S", "4i", 0.332, 0, 0.9537], ["S", "4i", 0.389, 0, 0.5576]]}}, "values": {"volume_Å3_per_atom": 24.54, "density_g_per_cm3": 6.37, "formation_energy_eV_per_atom": -0.553, "band_gap_eV": 1.67, "least_direct_gap_eV": 1.83, "magnetic_order": "none"}, "notes_on_the_results": {"notes": ["Relaxed Bi₂CdS₄: space group C2/m, 14 atoms in the primitive cell, 24.54 Å³ per atom, 6.37 g/cm³", "Neighbours: Bi1 has 6 S at 2.69 to 2.96 Å [BiS₆ octahedron, uneven bonds, angles 85 to 97°]. Bi2 has 7 S (5 at 2.62 to 2.96 and 2 at 3.41 Å). Cd1 and Cd2 have 6 S at 2.56 to 2.79 Å [CdS₆ octahedron, angles 84 to 96°]. S1 has 1 Cd at 2.56 Å and 3 Bi (2 at 2.73 and 1 at 2.96 Å). S2 has 1 Cd at 2.65 Å and 4 Bi (2 at 2.72 and 2 at 3.41 Å). S3 has 3 Bi (1 at 2.62 and 2 at 2.96 Å) and 2 Cd at 2.79 Å. S4 has 3 Bi (1 at 2.69 and 2 at 2.94 Å) and 2 Cd at 2.76 Å. The shortest Bi–Cd distance is 3.88 Å, Bi–Bi 3.98 Å and Cd–Cd 3.98 Å.", "Formation energy: −0.553 eV per atom, from rhombohedral Bi (space group R-3m), hcp Cd (space group P6_3/mmc) and orthorhombic S₈ (space group Fddd).", "Magnetism: no moments survive from a start with parallel spins.", "Band gap (r²SCAN+D4): 1.67 eV, indirect, from a point near k = (0.01, 0.19, 0.01) to a point near k = (0.67, 0, 0). The least direct gap is 1.83 eV, at a point near k = (0.67, 0, 0). Spin–orbit coupling, which is left out, may narrow or close this gap. In our tests on 266 insulators with bismuth, pooled over methods from PBE and r²SCAN to hybrids and G₀W₀, it took 0.45 eV off the gap in the median, and up to 1.7. Here k is in the reciprocal axes of the conventional cell."]}, "run_times": {"this_calculation": ["The learned potential PET-MAD, first guess at the structure, which DFT may not use (14 atoms): 14 s on 4 vCPUs (AMD EPYC).", "r²SCAN+D4 single point (14 atoms, 36 k-points, spin-polarised): 20 s on 4 vCPUs (Intel Xeon).", "r²SCAN+D4 single point (14 atoms, 144 k-points): 7 s on 16 vCPUs (AMD EPYC).", "r²SCAN+D4 relaxation (14 atoms, 36 k-points, 8 steps): 10 s on 16 vCPUs (AMD EPYC).", "r²SCAN+D4 single point with band energies, 2 runs (14 atoms, 36 k-points): 7 s (bands at 49 k-points) and 19 s (bands at 100 k-points) on 16 vCPUs (AMD EPYC).", "r²SCAN+D4 single point with band energies (14 atoms, 36 k-points, bands at 30 k-points): 9 s on 4 vCPUs (AMD EPYC).", "Together these used 14 vCPU-minutes."]}}